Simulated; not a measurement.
{"formula": "Ba8MgAu4", "space_group": "C2/m", "property": "electric field gradients and quadrupole couplings", "method": {"name": "r²SCAN", "program": "dft", "known_error": "In our tests on 74 crystals, 83 quadrupole couplings of various elements lay typically 10% from the measured ones, and within 25% four times in five, though small ones can be far off."}, "notes": ["The gradients are for atoms at rest. Vzz is the tensor's principal value of largest size. A coupling is the size of eQVzz/h, for the isotope's tabulated quadrupole moment Q (Stone, IAEA, INDC(NDS)-0833, 2021). A site's number counts its element's sites in the structure's order. The gradients are calculated with harder PAW data than usual, which can change the gradients at elements other than Au by about a tenth.", "Spin–orbit coupling is left out, which can move the gradients at and beside Au. In our tests it moved some heavy elements' by next to nothing, and Bi's in Bi₂Se₃ by over half."], "caution": "Some of these results are doubtful; see the notes after them.", "structure": {"cell": {"a": 20.614, "b": 4.862, "c": 15.185, "beta": 131.21}, "sites": [["Ba", "4i", 0.0398, 0, 0.6903], ["Ba", "4i", 0.3228, 0, 0.397], ["Ba", "4i", 0.3238, 0, 0.9618], ["Ba", "4i", 0.3912, 0, 0.7368], ["Mg", "2a", 0, 0, 0], ["Au", "4i", 0.185, 0, 0.4595], ["Au", "4i", 0.3218, 0, 0.1777]], "relaxed_in": "r²SCAN", "starting_structure": "a calculated one from the Alexandria database"}, "values": {"sites": {"Ba1": {"Vzz_1e21_V_per_m2": 5.87, "asymmetry": 0.13, "isotope": "137Ba", "quadrupole_coupling_size_MHz": 33.5, "highest_NQR_line_MHz": 16.8}, "Ba2": {"Vzz_1e21_V_per_m2": 8.83, "asymmetry": 0.83, "isotope": "137Ba", "quadrupole_coupling_size_MHz": 50.4, "highest_NQR_line_MHz": 27.9}, "Ba3": {"Vzz_1e21_V_per_m2": -2.02, "asymmetry": 0.79, "isotope": "137Ba", "quadrupole_coupling_size_MHz": 11.5, "highest_NQR_line_MHz": 6.34}, "Ba4": {"Vzz_1e21_V_per_m2": 11.7, "asymmetry": 0.21, "isotope": "137Ba", "quadrupole_coupling_size_MHz": 66.5, "highest_NQR_line_MHz": 33.5}, "Mg": {"Vzz_1e21_V_per_m2": -0.25, "asymmetry": 0.78, "isotope": "25Mg", "quadrupole_coupling_size_MHz": 1.22, "highest_NQR_line_MHz": 0.334}}}, "ground_state": {"method": "r²SCAN", "program": "dft", "energy_above_hull_meV_per_atom": 49, "magnetic_order": "none"}, "notes_on_the_results": {"notes": ["By Löwdin's projections, Au1's d orbitals hold 9.71 electrons, and dxy + dx²−y² − (dxz + dyz)/2 − dz² is −0.01, with z along the axis of Vzz; Au2's d orbitals hold 9.70 electrons, and dxy + dx²−y² − (dxz + dyz)/2 − dz² is −0.01, with z along the axis of Vzz. These counts move charge from anions to cations, so they compare only between sites with like neighbours, and to about 0.03 electron. A positive imbalance makes Vzz more positive, but uneven p orbitals, which aren't counted, often outweigh it.", "At Ba1, Ba2, Ba3, Ba4 and Mg, a coarser mesh of k-points may change the gradient by up to a quarter, or by 0.04 × 10²¹ V/m² where it is small.", "Where the asymmetry is near 1, Vzz's sign and axis say little."]}, "run_times": {"this_property": ["r²SCAN single point with electric field gradients, 2 runs (13 atoms, 800 eV cutoff): 55 s (180 k-points) and 98 s (375 k-points) on 16 vCPUs (AMD EPYC).", "r²SCAN single point (13 atoms, 160 k-points): 33 s on 16 vCPUs (AMD EPYC).", "Together these used 50 vCPU-minutes."]}}